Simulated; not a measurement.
{"formula": "CaIrAl5", "space_group": "P4/mmm", "property": "optical response and colour of a metal", "method": {"name": "r²SCAN", "program": "dft", "known_error": "In our tests on 21 metals, its reflectance near 633 nm missed the measured one by 4 percentage points in the median, but by 19 to 28 in copper, TiN and AuAl₂, and in an earlier test by 38 in VN."}, "notes": ["The spectrum is that of independent particles, without local fields or spin–orbit coupling. The free electrons' damping isn't calculated, but taken as 0.1 eV. The transitions between bands are smeared by 0.1 eV, and their lifetimes, which would smooth peaks and dips, are left out.", "A reflectance is a flat surface's at normal incidence, and the colour is that of its mirror reflection in daylight. They and ε are means over polarisations. The film is free-standing and has that mean ε, and the sunlight is AM1.5G. The sphere is far smaller than the wavelength, and a value for a range is a mean over photon energy. The dip is the lowest clear local minimum from 390 to 750 nm, and its place is only rough.", "The lowest plasmon is taken as the first energy at which ε₁ rises through zero with an ε₂ under 2, or under 5 if that zero is sharp. The strongest peak of energy loss can lie far higher. Over 8 eV ε₁ often grazes zero, so the plasmon can be many eV wide, and another zero could have counted. Its energy hasn't been tested against measurement."], "values": {"unscreened_plasma_energy_of_free_electrons_eV": 4.52, "least_unscreened_plasma_energy_over_polarisations_eV": 3.87, "polarisation_of_plasmon_and_onset": "across c", "lowest_plasmon_eV": 15.91, "interband_onset_eV": null, "reflectance_percent": {"450 nm": 50, "550 nm": 64, "633 nm": 60, "650 nm": 59}, "permittivity_at_633_nm": {"ε1": -1.8, "ε2": 31}, "dip_in_reflectance": {"wavelength_nm": 420, "reflectance_percent": 44}, "interband_ε2": {"0.5 eV": 36, "0.75 eV": 35, "1 eV": 26, "1.25 eV": 26, "1.5 eV": 24, "2 eV": 30, "3 eV": 11, "5 eV": 11}, "plasmonic_quality_−ε1/ε2_at_633_nm": 0.06, "colour_CIELAB": {"L*": 83, "a*": -4, "b*": 11, "C*": 11}, "sunlight_absorbed_by_an_opaque_piece_percent": 41, "daylight_through_a_10_nm_film_percent": 21, "width_of_hyperbolic_range_eV": 0.0, "absorption_of_a_small_sphere_in_water_um2_per_um3": {"400 to 700 nm": 17, "700 to 1350 nm": 5.0}, "mean_interband_ε2_from_800_to_2500_nm": 29}, "structure": {"cell": {"a": 4.307, "c": 6.855}, "sites": [["Ca", "1a", 0, 0, 0], ["Ir", "1b", 0, 0, 0.5], ["Al", "1c", 0.5, 0.5, 0], ["Al", "4i", 0, 0.5, 0.3051]], "relaxed_in": "r²SCAN", "starting_structure": "a calculated one from the Alexandria database"}, "ground_state": {"method": "r²SCAN", "program": "dft", "energy_above_hull_meV_per_atom": 72, "magnetic_order": "none"}, "notes_on_the_results": {"notes": ["The free electrons' plasma energy is 4.52 eV (4.8 across c and 3.9 along c). The plasmon is given for light polarised across c, where the crystal conducts best. That polarisation's ε₁ first rises through zero at 1.73 eV, but with an ε₂ of 21 that is too damped to count as a plasmon. The lowest zero that is sharp, or has little loss, is the plasmon at 15.91 eV.", "Up to 8 eV, the mean ε₂ of the transitions between bands has local peaks of 39 at 0.6 eV, 30 at 1.9 eV, 13 at 3.2 eV and 11 at 4.9 eV. For light polarised across c, the ε₂ of the transitions between bands is already over 1 at 0.3 eV, the lowest energy that is looked at, so no onset is given. A clear window, in which it stays under 1 just above the plasmon, is looked for only where the plasmon lies under 5 eV.", "At 633 nm, by axis, ε is −0.13 + 24i across c and −5.2 + 45i along c. Depending on the polarisation, it reflects 56% across c and 67% along c, a contrast of 11 points.", "Between 0.5 and 5 eV, a small sphere of it in water absorbs with its most prominent peak at 4.32 eV, where its cross-section for each volume is 49 μm² per μm³ and ε is −3.5 + 6.0i for the polarisation that absorbs most. The sphere's plasmon needs ε₁ near −3.5 and a small ε₂.", "From 0.79 eV to 1.72 eV, ε₁ is negative for one polarisation and positive for another, and that is the widest of several such stretches. But to count as hyperbolic it has to be larger in size than ε₂ in both, and no such range is 0.05 eV wide. Within that stretch it comes nearest at 0.97 eV, where ε is −11 + 31i across c and 8.8 + 24i along c."]}, "run_times": {"this_property": ["r²SCAN single point with independent-particle optics (7 atoms, 490 k-points, 245-point k-mesh for the optics, 71 bands, k·p interpolation between the k-points): 27 s on 4 vCPUs (AMD EPYC)."]}}